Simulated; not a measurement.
{"formula": "C18H17FO2S", "space_group": "P-1", "property": "effective masses", "method": {"name": "r²SCAN+rVV10 without spin–orbit coupling or phonons, as the bare bands' conductivity masses, averaged over each edge's carriers at 300 K", "program": "The DFT code and BoltzTraP2 26.3.1"}, "notes": ["A carrier's mass is the harmonic mean over directions.", "The distance to the next band is the least at one k-point, among the states within 0.1 eV of the edge.", "A density-of-states mass gives the effective density of states at 300 K, and can lie under the conductivity mass where a band isn't parabolic.", "Coordinates of k are in the reciprocal axes of the conventional cell.", "The remaining notes are on the crystal's structure and ground state.", "In a crystal of molecules, the gap in r²SCAN+rVV10 was typically 35 to 45% narrower than by G₀W₀ in our tests."], "structure": {"cell": {"a": 8.114, "b": 9.013, "c": 10.839, "alpha": 93.39, "beta": 106.18, "gamma": 104.96}, "sites": [["C", "2i", 0.0221, 0.1149, 0.1445], ["C", "2i", 0.0029, 0.9997, 0.7771], ["C", "2i", 0.1165, 0.8269, 0.9194], ["C", "2i", 0.1712, 0.0518, 0.7623], ["C", "2i", 0.2645, 0.3104, 0.4435], ["C", "2i", 0.2444, 0.581, 0.6003], ["C", "2i", 0.2747, 0.3783, 0.1537], ["C", "2i", 0.2696, 0.4617, 0.3919], ["C", "2i", 0.2753, 0.4348, 0.9196], ["C", "2i", 0.2669, 0.5924, 0.4678], ["C", "2i", 0.2811, 0.4786, 0.2663], ["C", "2i", 0.2879, 0.4684, 0.0575], ["C", "2i", 0.2873, 0.7386, 0.4232], ["C", "2i", 0.2835, 0.8831, 0.9022], ["C", "2i", 0.3002, 0.6247, 0.226], ["C", "2i", 0.2899, 0.877, 0.5084], ["C", "2i", 0.3073, 0.7564, 0.3009], ["C", "2i", 0.3129, 0.9972, 0.8234], ["H", "2i", 0.1053, 0.9556, 0.2726], ["H", "2i", 0.0942, 0.7379, 0.9807], ["H", "2i", 0.1301, 0.2486, 0.4452], ["H", "2i", 0.1387, 0.4189, 0.8564], ["H", "2i", 0.1591, 0.8647, 0.5232], ["H", "2i", 0.1366, 0.6284, 0.6102], ["H", "2i", 0.2122, 0.4619, 0.6205], ["H", "2i", 0.3075, 0.2348, 0.3848], ["H", "2i", 0.3121, 0.3295, 0.9019], ["H", "2i", 0.3261, 0.868, 0.2661], ["H", "2i", 0.3251, 0.9833, 0.4665], ["H", "2i", 0.3536, 0.3286, 0.5426], ["H", "2i", 0.363, 0.5312, 0.8912], ["H", "2i", 0.366, 0.6492, 0.676], ["H", "2i", 0.3925, 0.8378, 0.9501], ["H", "2i", 0.3864, 0.8904, 0.6044], ["H", "2i", 0.442, 0.0398, 0.8082], ["O", "2i", 0.3067, 0.6186, 0.1001], ["O", "2i", 0.3623, 0.1176, 0.2153], ["S", "2i", 0.2357, 0.1775, 0.1161], ["F", "2i", 0.1974, 0.1609, 0.6841]], "relaxed_in": "r²SCAN+rVV10", "starting_structure": "a measured one from the Crystallography Open Database"}, "values": {"electron_mass_mₑ": 8.3, "electron_masses_by_direction_mₑ": {"at 13° from a": 4.8, "at 3° from [111]": 8.7, "at 15° from [01−1]": 27}, "electron_density_of_states_mass_mₑ": 6.4, "effective_density_of_conduction_states_at_300_K_per_cm3": 4.1e+20, "conduction_bottom_at": "zone-boundary point k = (−0.5, 0.5, 0.5)", "distance_to_the_next_conduction_band_eV": 0.06, "hole_mass_mₑ": 8.9, "hole_masses_by_direction_mₑ": {"at 9° from [011]": 3.8, "at 21° from [110]": 18, "at 26° from the normal to the bc plane": 46}, "hole_density_of_states_mass_mₑ": 8.9, "effective_density_of_valence_states_at_300_K_per_cm3": 6.7e+20, "valence_top_at": "near k = (0.26, −0.45, 0.37)", "distance_to_the_next_valence_band_eV": 0.01}, "ground_state": {"method": "r²SCAN+rVV10", "program": "dft", "energy_above_hull_meV_per_atom": 199, "magnetic_order": "none"}, "notes_on_the_results": {"notes": ["The valence band comes within 0.02 eV of its top at the zone-boundary point k = (−0.5, 0.5, 0.5) too.", "The remaining notes are on the crystal's structure and ground state.", "Its volume ends 6% smaller than in the measured structure from which it began. The calculation leaves out thermal and zero-point expansion."], "on_the_method": {"known_error": "We have no test on crystals of molecules or on bands as narrow as its electrons' and holes', whose masses depend strongly on the functional, and whose real carriers often hop as small polarons."}}, "run_times": {"this_property": ["r²SCAN+rVV10 single point with band energies, 6 runs (78 atoms, 18 k-points): from 8 s (bands at 1 k-point) to 1.7 min (bands at 320 k-points) on 16 vCPUs, summing to 5.5 min.", "BoltzTraP2, band interpolation and Boltzmann transport (78 atoms, 11 bands, 393 irreducible k-points): 4 s on 4 vCPUs (AMD EPYC).", "Together these used 89 vCPU-minutes."]}}